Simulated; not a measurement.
{"formula": "Cs3Tl3VBr8", "space_group": "R-3m", "property": "band gap", "method": {"name": "HSE06, without phonons or spin–orbit coupling, but for the values that name the coupling", "program": "dft", "known_error": "In our tests on 44 magnetic insulators of 3d metals, HSE06 missed the measured gap, mostly an edge of absorption, by 0.7 eV on average, and was usually too wide."}, "notes": ["Whether the gap is direct is judged in the zone of the magnetic cell, which is twice as large as the crystal's primitive cell and folds its bands.", "Excitations within a partly filled d shell can absorb light far below this gap.", "That is with the moments along c, and is only an estimate, since a magnet's band edges may be other states in the two methods.", "The remaining notes are on the crystal's structure and ground state.", "r²SCAN+U+rVV10 can choose the wrong magnetic order, or give one to a crystal that really has none."], "caution": "The crystal's structure or ground state is in some doubt; see the notes after the results.", "structure": {"cell": {"a": 9.854, "c": 22.157}, "sites": [["Cs", "9d", 0.5, 0, 0.5], ["Tl", "9e", 0.5, 0, 0], ["V", "3b", 0, 0, 0.5], ["Br", "6c", 0, 0, 0.2587], ["Br", "18h", 0.1291, 0.8709, 0.5712]], "relaxed_in": "r²SCAN+U+rVV10 (U = 1 eV on V)", "starting_structure": "a calculated one from the Alexandria database"}, "values": {"band_gap_eV": 3.3, "gap_type": "indirect", "least_direct_gap_eV": 3.38, "band_gap_with_spin_orbit_eV": 3.01, "sizes_of_the_largest_moments_within_atomic_spheres_μB": {"V": 2.64}}, "ground_state": {"method": "r²SCAN+U+rVV10", "program": "dft", "energy_above_hull_meV_per_atom": 89, "band_gap_eV": 2.61, "band_gap_with_spin_orbit_eV": 2.32, "magnetic_order": "antiferromagnetic", "kind_of_order_is_decided_in_this_method": false}, "notes_on_the_results": {"notes": ["The gap with spin–orbit coupling is HSE06's, less the 0.29 eV that the coupling takes from the gap in r²SCAN+U+rVV10 on this structure.", "The remaining notes are on the crystal's structure and ground state.", "The magnetic order is undecided, since the lowest states are too close to rank with confidence. The spins lie 9.3 Å or more apart and hardly couple, so they would be paramagnetic at all but the lowest temperatures.", "The gap depends on the order: in r²SCAN+U+rVV10 and on the same k-points, another state, with a net moment of 3.0 μB per formula unit, has a gap that is 0.09 eV narrower.", "The ground state's band edges weren't searched for again with spin–orbit coupling, so its gap with that may be too wide."]}, "run_times": {"this_property": ["HSE06 single point with band energies (30 atoms, 4 k-points, bands at 3 k-points, spin-polarised): 71 s on 32 vCPUs (Intel Xeon)."]}}